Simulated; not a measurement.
{"formula": "C8H10FeN4O6S2", "space_group": "P-1", "property": "band gap", "method": {"name": "HSE06, without phonons or spin–orbit coupling", "program": "dft", "known_error": "In our tests on 44 magnetic insulators of 3d metals, HSE06 missed the measured gap, mostly an edge of absorption, by 0.7 eV on average, and was usually too wide."}, "notes": ["The least direct gap is taken within one spin.", "Excitations within a partly filled d shell can absorb light far below this gap.", "Coordinates of k are in the reciprocal axes of the conventional cell.", "The remaining notes are on the crystal's structure and ground state.", "r²SCAN+rVV10 can choose the wrong magnetic order, or give one to a crystal that really has none."], "caution": "The crystal's structure or ground state is in some doubt; see the notes after the results.", "structure": {"cell": {"a": 6.852, "b": 6.97, "c": 7.223, "alpha": 90.99, "beta": 103.71, "gamma": 114.4}, "sites": [["Fe", "1a", 0, 0, 0], ["C", "2i", 0.1065, 0.7983, 0.651], ["C", "2i", 0.1811, 0.6512, 0.7272], ["C", "2i", 0.2654, 0.8007, 0.3845], ["C", "2i", 0.3113, 0.5915, 0.6394], ["O", "2i", 0.0015, 0.1223, 0.2788], ["O", "2i", 0.2414, 0.291, 0.9895], ["O", "2i", 0.4011, 0.4692, 0.7033], ["N", "2i", 0.1507, 0.864, 0.4793], ["N", "2i", 0.3488, 0.6699, 0.4702], ["H", "2i", 0.0914, 0.9684, 0.4143], ["H", "2i", 0.1491, 0.5932, 0.8594], ["H", "2i", 0.2988, 0.3416, 0.8771], ["H", "2i", 0.3606, 0.3705, 0.105], ["H", "2i", 0.442, 0.6208, 0.4046], ["S", "2i", 0.3055, 0.8812, 0.1722]], "relaxed_in": "r²SCAN+rVV10", "starting_structure": "a measured one from the Crystallography Open Database"}, "values": {"band_gap_eV": 3.33, "gap_type": "indirect, but nearly direct", "valence_top_at": "zone-boundary point k = (0.5, −0.5, 0)", "conduction_bottom_at": "Γ", "least_direct_gap_eV": 3.34, "least_direct_gap_at": "Γ"}, "ground_state": {"method": "r²SCAN+rVV10", "program": "dft", "energy_above_hull_meV_per_atom": 129, "band_gap_eV": 1.2, "magnetic_order": "ferromagnetic", "kind_of_order_is_decided_in_this_method": false}, "notes_on_the_results": {"notes": ["Both edges belong to the minority spin.", "The remaining notes are on the crystal's structure and ground state.", "The magnetic order is undecided, since the lowest states are too close to rank with confidence."]}, "run_times": {"this_property": ["HSE06 single point with band energies (31 atoms, 3×3×3 k-mesh, bands at 9 k-points, spin-polarised): 91 s on 16 vCPUs (AMD EPYC)."]}}